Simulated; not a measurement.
{"about": "The threshold displacement energy is the least kinetic energy that one atom of a crystal has to be given for a defect to be left behind. It decides which ions and electrons damage the crystal in plasma etching, ion implantation and electron microscopy, and it depends strongly on the direction of the kick.", "case": "Al, bonded to 6 O, in Al2O3 (corundum structure), kicked in one direction (random direction 2, along [1 −0.81 −0.19 −0.49], 39° from pointing at a bonded neighbour)", "series": ["Displacing Al, bonded to 6 O, in Al2O3 (corundum structure), as the kick's direction (indexed in hexagonal axes) changes", "Displacing an atom A, bonded to 6 X, in crystals A2X3 of the corundum structure, with the kick's direction fixed (random direction 2, along [1 −0.81 −0.19 −0.49], 39° from pointing at a bonded neighbour), as the crystal changes"], "method": "Born–Oppenheimer molecular dynamics in r²SCAN, in VASP (plane waves to 400 eV, the PAW files Al_GW, O_GW_new, the Γ point alone, no spin, and Gaussian smearing of 0.1 eV), in a cell of 190 atoms at the lattice constants of r²SCAN. One atom of the relaxed crystal is given the kick, and our own velocity Verlet integrator moves the atoms on VASP's forces. Friction on the half of the atoms that lie farthest from the kick stands in for the rest of the crystal. A trajectory ends once every atom is back on a site of its own element, though not necessarily its first one, or once the damage has stopped changing. What is left is then relaxed, and counts as damage if an atom is still out of place and the cell lies over 0.5 eV above the perfect one. The kick is raised in strides of 20%, or more while no atom gets far, and the first stride that leaves damage is halved. Where an atom first went over 1.8 bonds and came back, at under two thirds of the threshold, the kicks 9.5% on either side are tried too.", "limits": "The nuclei are classical and start at rest, with no thermal or zero-point motion, which would blur the threshold. The electrons stay in their lowest state without spin, so excited states and doping play no part. The cell as a whole is neutral, though a vacancy and an interstitial in it can take opposite charges. Damage counts as lasting if it's still there at the end, however small the barrier to its healing, so much of it may not survive at room temperature. A stronger kick doesn't always leave more damage, and a narrow window of damage can be missed between the kicks that were tried, or below them.", "tests_of_the_method": "The cell's size, the friction and the rules for ending a trajectory were tested without DFT, on 180 thresholds in eight classical models of Si, diamond, SiC, GaN, CdTe, quartz and MgO, against longer runs in cells of about 4,000 atoms with no friction, and with the damage relaxed in both. Of the thresholds for any damage, 60% were the same and 86% within 20%, but 8% differed by over a factor of 1.5, and those for a vacancy and an interstitial did about as well. In the same models a search in steps of 9.5% found a lower window of damage in a tenth of the cases, a median 30% lower. The PAW files' errors at short range are from two free atoms' energy in r²SCAN, in VASP at 400 eV, less that with all electrons, in PySCF. Of 24 relaxed vacancy–interstitial pairs that were drawn at random (in Al2O3, AlN, GaAs, Ge, MgO, Si3N4, SiC, SiGe, SiO2), and run for 0.5 ps at about 250 K, 24 lasted. ", "lab_check": "In oxides this method missed its check against measurements. It sets r²SCAN's least threshold for a vacancy and an interstitial, over 10 to 16 directions, against one study's least threshold for each atom, as measured by irradiation with electrons: Al in Al2O3, 16.4 against 18 eV (−9%, Radiation Effects 74, 181 (1983)); O in Al2O3, 21.6 against 76 eV (−72%, Radiation Effects 74, 181 (1983)); O in MgO, 19.7 against 49 eV (−60%, J. Chem. Phys. 90, 807 (1989)). Other measurements for O in Al2O3 run from 40 to 90 eV. The median error is 60%, against a pass mark of 25%. Of the 3 pairs whose measured values differ by a factor of 1.5 or more, 3 are in the right order, against a mark of 80%, and the error in their log ratios is 81% of those ratios' size, against a mark of 50%. That is 3 of the 6 atoms that were planned, and the rest were left out for their cost and their little use in chips. Our damage may be among any element and has to last only a picosecond or less, whereas a measurement is put down to one element, and sees only defects that last far longer. The cause of the miss isn't known. These lowest pairs were each run for 0.5 ps at about 280 K and at 890 K. That of O in Al2O3 healed in one of its two runs, but the next lowest, at 23.7 eV, lasted, as did the other two.", "crystal_in_r²SCAN": {"name": "Al2O3 (corundum structure)", "axes_in_which_directions_are_indexed_Å": {"a": [4.753, 0.0, 0.0], "b": [-2.376, 4.116, 0.0], "c": [0.0, 0.0, 12.973]}, "volume_per_atom_Å³": 8.46, "masses_Da": {"Al": 26.98, "O": 16.0}, "shortest_distance_between_the_supercell's_images_Å": 12.7, "the_struck_atom's_bonds_Å": {"O": [1.85, 1.85, 1.85, 1.97, 1.97, 1.97]}, "the_struck_atom's_Bader_charge": 2.52, "mean_Bader_charges": {"Al": 2.52, "O": -1.68}}, "direction": {"name": "random direction 2, along [1 −0.81 −0.19 −0.49], 39° from pointing at a bonded neighbour", "unit_vector": [0.718, -0.257, -0.646], "atoms_near_its_line": [{"element": "O", "ahead_Å": 0.85, "aside_Å": 1.65}, {"element": "O", "ahead_Å": 1.45, "aside_Å": 1.16}, {"element": "O", "ahead_Å": 2.75, "aside_Å": 1.68}, {"element": "Al", "ahead_Å": 3.15, "aside_Å": 0.67}, {"element": "O", "ahead_Å": 3.15, "aside_Å": 1.34}, {"element": "Al", "ahead_Å": 4.85, "aside_Å": 1.63}]}, "threshold_displacement_energy_in_r²SCAN": {"for_any_lasting_damage": {"eV": 53.8, "between_eV": [51.4, 56.3]}, "for_a_vacancy_and_an_interstitial": {"eV": 53.8, "between_eV": [51.4, 56.3]}, "about": "Each is the middle of the two kicks that it lies between. The second needs an empty site: one that is left over when as many sites as possible are each given an atom of their own, within 0.8 of their shortest bond, or 0.65 for an atom of another element that has a nearer site. The second is usually sought up to three times the first, or 153 eV. The first also counts switched bonds and swapped atoms, if they cost over 0.5 eV. Either counts damage among any of the crystal's elements, and not only the struck one."}, "kicks_tried_in_r²SCAN": [{"kick_eV": 11.9, "outcome": "no damage: the crystal healed", "farthest_move_of_the_struck_atom_Å": 1.58, "most_kinetic_energy_of_another_atom_eV": 2.0, "fs": 130, "steps": 44, "drift_in_energy_as_percent_of_the_kick": 1.8}, {"kick_eV": 14.3, "outcome": "no damage: the crystal healed", "farthest_move_of_the_struck_atom_Å": 1.71, "most_kinetic_energy_of_another_atom_eV": 2.4, "fs": 131, "steps": 46, "drift_in_energy_as_percent_of_the_kick": 1.6}, {"kick_eV": 17.2, "outcome": "no damage: the crystal healed", "farthest_move_of_the_struck_atom_Å": 1.83, "most_kinetic_energy_of_another_atom_eV": 2.7, "fs": 139, "steps": 51, "drift_in_energy_as_percent_of_the_kick": 1.3}, {"kick_eV": 20.6, "outcome": "no damage: the crystal healed", "farthest_move_of_the_struck_atom_Å": 1.96, "most_kinetic_energy_of_another_atom_eV": 3.2, "fs": 143, "steps": 56, "drift_in_energy_as_percent_of_the_kick": 1.0}, {"kick_eV": 24.8, "outcome": "no damage: the crystal healed", "farthest_move_of_the_struck_atom_Å": 2.09, "most_kinetic_energy_of_another_atom_eV": 3.5, "fs": 156, "steps": 65, "drift_in_energy_as_percent_of_the_kick": 1.2}, {"kick_eV": 29.7, "outcome": "no damage: the crystal healed", "farthest_move_of_the_struck_atom_Å": 2.21, "most_kinetic_energy_of_another_atom_eV": 4.4, "fs": 158, "steps": 67, "drift_in_energy_as_percent_of_the_kick": 1.2}, {"kick_eV": 35.7, "outcome": "no damage: the crystal healed", "farthest_move_of_the_struck_atom_Å": 2.35, "most_kinetic_energy_of_another_atom_eV": 5.7, "fs": 164, "steps": 80, "drift_in_energy_as_percent_of_the_kick": 0.2}, {"kick_eV": 42.8, "outcome": "no damage: the crystal healed", "farthest_move_of_the_struck_atom_Å": 2.62, "most_kinetic_energy_of_another_atom_eV": 7.1, "fs": 155, "steps": 83, "drift_in_energy_as_percent_of_the_kick": 0.4}, {"kick_eV": 51.4, "outcome": "no damage: the crystal healed", "farthest_move_of_the_struck_atom_Å": 3.16, "most_kinetic_energy_of_another_atom_eV": 8.9, "fs": 230, "steps": 113, "drift_in_energy_as_percent_of_the_kick": 0.3}, {"kick_eV": 56.3, "outcome": "damage (empty sites: 2 Al; atoms between sites or sharing one: 2 Al)", "farthest_move_of_the_struck_atom_Å": 3.42, "most_kinetic_energy_of_another_atom_eV": 9.9, "stored_energy_eV": 7.36, "fs": 385, "steps": 147, "drift_in_energy_as_percent_of_the_kick": -0.3}, {"kick_eV": 61.6, "outcome": "damage (empty sites: 1 Al; atoms between sites or sharing one: 1 Al)", "farthest_move_of_the_struck_atom_Å": 3.8, "most_kinetic_energy_of_another_atom_eV": 10.9, "stored_energy_eV": 7.38, "fs": 418, "steps": 162, "drift_in_energy_as_percent_of_the_kick": -0.2}], "course_of_the_weakest_damaging_kick_in_r²SCAN": {"kick_eV": 56.3, "columns": ["fs", "the struck atom's distance from its site, Å", "its kinetic energy, eV", "the cell's potential energy, eV"], "rows": [[3.37, 0.67, 50.94, 5.2], [5.09, 0.98, 45.06, 9.91], [7.52, 1.4, 39.39, 11.7], [10.82, 1.92, 30.58, 17.69], [16.24, 2.53, 10.2, 29.54], [24.61, 2.87, 0.8, 25.26], [36.41, 3.07, 0.65, 29.91], [55.72, 3.38, 0.72, 34.83], [80.71, 3.34, 0.57, 33.04], [121.38, 2.71, 1.33, 25.55], [182.13, 1.61, 0.51, 24.1], [273.12, 1.29, 0.14, 19.8]], "highest_potential_energy": {"eV": 38.44, "as_percent_of_the_kick": 68, "fs": 66.6, "the_struck_atom's_distance_from_its_site_Å": 3.41}, "most_kinetic_energy_of_another_atom": {"element": "Al", "eV": 9.87, "fs": 18.2}, "closest_approaches_Å": {"Al–Al": 1.57, "Al–O": 1.31, "O–O": 1.87}, "error_of_the_PAW_files_for_two_free_atoms_that_close_as_percent_of_the_kick": {"Al–Al": 0.0, "Al–O": 0.1}}, "what_it_leaves_in_r²SCAN": {"kick_eV": 56.3, "the_struck_atom_ends": "between sites, 1.6 Å from its start", "empty_sites": [{"element": "Al", "from_the_struck_atom's_site_Å": 0.0}, {"element": "Al", "from_the_struck_atom's_site_Å": 3.22}], "atoms_out_of_place": 2, "those_atoms": [{"atom": "another Al (number 172)", "moved_Å": 2.67, "nearest_site": "O", "from_that_site_Å": 1.91, "from_the_nearest_empty_site_or_its_periodic_image_Å": 2.67, "neighbours_Å": [["O", 1.8], ["O", 1.81], ["O", 1.83], ["O", 1.86], ["O", 1.95], ["O", 1.95], ["Al", 2.29], ["Al", 2.31]]}, {"atom": "the struck Al (number 0)", "moved_Å": 1.6, "nearest_site": "O", "from_that_site_Å": 1.34, "from_the_nearest_empty_site_or_its_periodic_image_Å": 1.6, "neighbours_Å": [["O", 1.65], ["O", 1.78], ["O", 1.81], ["O", 1.98], ["O", 2.13], ["Al", 2.46], ["Al", 2.5]]}], "atoms_that_took_a_like_atom's_site": 0, "stored_energy_eV": 7.36, "stored_as_percent_of_the_kick": 13}, "energies_by_method": {"about": "Single points in VASP, without spin, on the r²SCAN structures from the kick of 56.3 eV, each less the perfect cell's energy in the same method. They show how far the methods agree on the energies behind the threshold, and aren't thresholds themselves.", "potential_energy_of_its_highest_frame": {"r²SCAN": {"eV": 38.43}, "PBEsol": {"eV": 37.3, "percent_over_r²SCAN": -3.0}, "RPBE": {"eV": 38.66, "percent_over_r²SCAN": 0.6}, "HSE06": {"eV": 37.85, "percent_over_r²SCAN": -1.5}, "with_other_settings": {"r²SCAN on four k-points": {"eV": 38.46, "percent_over_r²SCAN": 0.1}, "r²SCAN at 900 eV, with the PAW files Al_GW, O_h_GW": {"eV": 38.07, "percent_over_r²SCAN": -0.9}}, "the_methods_agree_on_its_sign": true}, "energy_stored_in_the_relaxed_damage": {"r²SCAN": {"eV": 7.36}, "PBEsol": {"eV": 7.32, "percent_over_r²SCAN": -0.6}, "RPBE": {"eV": 7.52, "percent_over_r²SCAN": 2.1}, "HSE06": {"eV": 7.14, "percent_over_r²SCAN": -3.0}, "with_other_settings": {"r²SCAN on four k-points": {"eV": 7.37, "percent_over_r²SCAN": 0.1}, "r²SCAN at 900 eV, with the PAW files Al_GW, O_h_GW": {"eV": 7.31, "percent_over_r²SCAN": -0.7}}, "the_methods_agree_on_its_sign": true}, "spin": "In r²SCAN, a start from parallel moments on the atoms around the damage finds no lower state with spin."}, "projectiles_from_r²SCAN's_threshold_for_any_damage": {"about": "The least energy with which each could hand a free atom of this element 53.8 eV, in one head-on collision. These aren't a real ion's thresholds: it loses energy on its way in and pushes on several atoms at once, but in a compound can hand on more by way of another element's atom.", "ions_eV": {"H": 387.0, "He": 120.0, "B": 65.9, "F": 55.5, "Ar": 55.9, "As": 69.1, "Xe": 95.1}, "electron_keV": 457.0}, "doubts": ["Some of these results are doubtful; see the notes after them."], "structures": {"about": "Lengths are in Å, positions are Cartesian, and atoms are counted from 0.", "primitive_cell": {"symbols": ["Al", "Al", "Al", "Al", "O", "O", "O", "O", "O", "O"], "cell": [[2.3763, 1.3719, 4.3244], [-2.3763, 1.3719, 4.3244], [0.0, -2.7439, 4.3244]], "positions": [[0.0, 0.0, 8.4078], [0.0, 0.0, 4.5653], [0.0, 0.0, 11.0518], [0.0, 0.0, 1.9213], [-0.9205, -1.3719, 5.4054], [0.9205, 1.3719, 7.5676], [1.6484, -0.1112, 5.4054], [-1.6484, 0.1112, 7.5676], [-0.7279, 1.4831, 5.4054], [0.7279, -1.4831, 7.5676]]}, "struck_atom_of_the_primitive_cell": 0, "supercell_in_primitive_vectors": [[2, -3, 0], [-3, 0, 2], [0, 2, -3]], "struck_atom_of_the_supercell": {"number": 0, "starts_at": [-4.752, -2.744, -0.24]}, "supercell_after_the_kick_of_56.3_eV": {"symbols": ["Al", "Al", "Al", "Al", "O", "O", "O", "O", "O", "O", "Al", "Al", "Al", "Al", "O", "O", "O", "O", "O", "O", "Al", "Al", "Al", "Al", "O", "O", "O", "O", "O", "O", "Al", "Al", "Al", "Al", "O", "O", "O", "O", "O", "O", "Al", "Al", "Al", "Al", "O", "O", "O", "O", "O", "O", "Al", "Al", "Al", "Al", "O", "O", "O", "O", "O", "O", "Al", "Al", "Al", "Al", "O", "O", "O", "O", "O", "O", "Al", "Al", "Al", "Al", "O", "O", "O", "O", "O", "O", "Al", "Al", "Al", "Al", "O", "O", "O", "O", "O", "O", "Al", "Al", "Al", "Al", "O", "O", "O", "O", "O", "O", "Al", "Al", "Al", "Al", "O", "O", "O", "O", "O", "O", "Al", "Al", "Al", "Al", "O", "O", "O", "O", "O", "O", "Al", "Al", "Al", "Al", "O", "O", "O", "O", "O", "O", "Al", "Al", "Al", "Al", "O", "O", "O", "O", "O", "O", "Al", "Al", "Al", "Al", "O", "O", "O", "O", "O", "O", "Al", "Al", "Al", "Al", "O", "O", "O", "O", "O", "O", "Al", "Al", "Al", "Al", "O", "O", "O", "O", "O", "O", "Al", "Al", "Al", "Al", "O", "O", "O", "O", "O", "O", "Al", "Al", "Al", "Al", "O", "O", "O", "O", "O", "O"], "cell": [[11.8813, -1.3719, -4.3244], [-7.1288, -9.6036, -4.3244], [-4.7525, 10.9755, -4.3244]], "positions": [[-3.39, -3.05, -1.01], [-4.77, -2.74, -4.07], [-4.79, -2.74, 2.21], [-4.74, -2.74, -6.71], [-5.68, -4.12, -3.25], [-3.74, -1.31, -1.11], [-3.2, -2.83, -3.12], [-6.5, -2.63, -1.13], [-5.49, -1.24, -3.25], [-4.1, -4.54, -1.08], [-4.77, -5.44, 4.06], [-4.86, -5.38, 0.31], [-4.76, -5.46, 6.72], [-4.79, -5.48, -2.43], [-5.66, -6.87, 1.07], [-3.82, -4.08, 3.22], [-3.16, -5.62, 1.17], [-6.43, -5.4, 3.29], [-5.56, -4.06, 1.2], [-4.04, -6.97, 3.28], [-7.14, 1.31, -0.23], [-7.14, 1.32, -4.06], [-7.12, 1.34, 2.38], [-7.1, 1.3, -6.74], [-8.05, -0.02, -3.24], [-6.21, 2.72, -1.04], [-5.49, 1.28, -3.26], [-8.79, 1.48, -1.08], [-7.85, 2.8, -3.17], [-6.39, -0.11, -1.09], [2.38, -6.85, -0.23], [2.37, -6.84, -4.08], [2.38, -6.85, 2.4], [2.38, -6.85, -6.72], [1.43, -8.22, -3.24], [3.27, -5.48, -1.07], [4.0, -6.99, -3.23], [0.74, -6.76, -1.08], [1.63, -5.37, -3.24], [3.1, -8.34, -1.08], [-0.03, -2.75, -0.25], [0.01, -2.75, -4.1], [0.01, -2.74, 2.4], [0.0, -2.75, -6.72], [-0.86, -4.12, -3.34], [0.92, -1.37, -1.08], [1.64, -2.85, -3.24], [-1.66, -2.53, -1.05], [-0.7, -1.24, -3.25], [0.69, -4.23, -1.08], [0.02, -5.48, 4.09], [0.0, -5.52, 0.24], [0.0, -5.46, 6.72], [-0.03, -5.36, -2.4], [-0.91, -6.86, 1.18], [0.92, -4.12, 3.23], [1.64, -5.6, 1.08], [-1.64, -5.37, 3.27], [-0.74, -4.03, 1.07], [0.74, -6.98, 3.25], [-2.37, 1.41, -0.25], [-2.36, 1.39, -4.09], [-2.37, 1.38, 2.4], [-2.37, 1.36, -6.73], [-3.28, 0.03, -3.27], [-1.45, 2.76, -1.08], [-0.72, 1.28, -3.25], [-4.02, 1.47, -1.08], [-3.1, 2.85, -3.24], [-1.6, -0.04, -1.08], [-2.39, -1.37, 4.08], [-2.32, -1.26, 0.28], [-2.37, -1.39, 6.74], [-2.32, -1.3, -2.45], [-3.21, -2.8, 0.94], [-1.45, 0.0, 3.25], [-0.7, -1.46, 1.1], [-4.0, -1.27, 3.22], [-3.09, 0.15, 1.09], [-1.64, -2.84, 3.23], [-4.73, 2.71, 4.06], [-4.74, 2.72, 0.25], [-4.68, 2.73, 6.74], [-4.73, 2.72, -2.37], [-5.66, 1.37, 1.09], [-3.87, 4.12, 3.26], [-3.1, 2.65, 1.09], [-6.36, 2.83, 3.17], [-5.47, 4.23, 1.05], [-4.01, 1.25, 3.25], [4.77, -2.75, -0.25], [4.9, -2.85, -4.1], [4.75, -2.77, 2.4], [4.73, -2.79, -6.69], [3.82, -4.12, -3.24], [5.67, -1.34, -1.03], [6.38, -2.78, -3.14], [3.1, -2.63, -1.08], [4.04, -1.28, -3.25], [5.47, -4.23, -1.06], [2.35, 1.36, -0.27], [2.36, 1.38, -4.08], [2.34, 1.3, 2.42], [2.36, 1.36, -6.71], [1.47, 0.01, -3.24], [3.26, 2.69, -1.19], [4.02, 1.25, -3.28], [0.73, 1.49, -1.08], [1.64, 2.87, -3.25], [3.12, -0.1, -1.07], [2.37, -1.4, 4.09], [2.37, -1.4, 0.22], [2.37, -1.38, 6.73], [2.4, -1.39, -2.43], [1.45, -2.75, 1.07], [3.32, -0.02, 3.23], [4.02, -1.49, 1.08], [0.74, -1.26, 3.24], [1.69, 0.11, 1.08], [3.1, -2.85, 3.23], [-0.02, 5.49, -0.22], [0.0, 5.5, -4.08], [0.01, 5.5, 2.45], [-0.03, 5.49, -6.7], [-0.92, 4.13, -3.24], [0.92, 6.86, -1.07], [1.65, 5.39, -3.23], [-1.65, 5.6, -1.09], [-0.73, 6.97, -3.23], [0.74, 4.01, -1.07], [-0.03, 2.73, 4.1], [0.0, 2.75, 0.24], [-0.01, 2.75, 6.74], [0.0, 2.76, -2.41], [-0.9, 1.38, 1.09], [0.88, 4.04, 3.23], [1.67, 2.6, 1.08], [-1.67, 2.85, 3.26], [-0.73, 4.22, 1.09], [0.73, 1.25, 3.25], [0.0, 0.0, 8.4], [0.0, -0.02, 4.57], [0.03, 0.01, 11.05], [0.0, 0.0, 1.94], [-0.92, -1.38, 5.41], [0.91, 1.37, 7.56], [1.65, -0.11, 5.4], [-1.64, 0.11, 7.56], [-0.73, 1.47, 5.4], [0.72, -1.47, 7.56], [-2.35, 6.89, 4.07], [-2.38, 6.86, 0.24], [-2.38, 6.86, 6.71], [-2.38, 6.86, -2.41], [-3.3, 5.48, 1.08], [-1.49, 8.25, 3.23], [-0.75, 6.74, 1.05], [-4.0, 6.98, 3.21], [-3.12, 8.34, 1.06], [-1.67, 5.36, 3.25], [7.14, -1.38, 4.1], [7.14, -1.4, 0.23], [7.12, -1.41, 6.74], [7.13, -1.38, -2.39], [6.21, -2.74, 1.1], [8.05, -0.01, 3.24], [8.78, -1.48, 1.08], [5.49, -1.25, 3.24], [6.42, 0.13, 1.09], [7.86, -2.85, 3.25], [4.76, 5.51, -0.04], [4.75, 5.52, -4.09], [4.76, 2.83, 2.16], [4.75, 5.5, -6.72], [3.82, 4.14, -3.28], [5.65, 6.87, -1.05], [6.4, 5.39, -3.25], [3.13, 5.58, -1.03], [4.03, 6.97, -3.23], [5.46, 4.02, -1.17], [4.74, 2.74, 4.45], [4.74, 2.73, -0.15], [4.76, 2.74, 6.9], [4.75, 2.76, -2.58], [3.96, 1.42, 1.08], [5.64, 3.92, 3.29], [6.28, 2.69, 1.1], [3.26, 2.68, 3.21], [4.01, 4.0, 1.0], [5.48, 1.35, 3.2]]}}, "notes_on_the_results": {"doubts": ["At 56.3 eV one of the 2 sites that count as empty has its own atom only 0.86 bonds away, so there may be one vacancy fewer."]}, "run_times": ["r²SCAN relaxation of the crystal's own cell in VASP (10 atoms): 78 s on 16 vCPUs (AMD EPYC).", "r²SCAN relaxation in VASP (190 atoms): 475 s on 32 vCPUs (AMD EPYC).", "a leg of a r²SCAN trajectory in VASP, 24 runs (190 atoms): 344 to 4,424 s each on 32 vCPUs (AMD EPYC, Intel Xeon).", "r²SCAN relaxation after a trajectory, in VASP, 2 runs (190 atoms): 595 to 600 s each on 32 vCPUs (AMD EPYC).", "single points in VASP (r²SCAN, PBEsol, RPBE), 3 runs (190 atoms): 118 to 210 s each on 32 vCPUs (AMD EPYC, Intel Xeon).", "single point in VASP (r²SCAN), 7 runs (190 atoms): 162 to 564 s each on 32 vCPUs (AMD EPYC, Intel Xeon).", "single points in VASP (r²SCAN, HSE06), 3 runs (190 atoms): 734 to 818 s each on 32 vCPUs (AMD EPYC, Intel Xeon).", "r²SCAN single point in VASP, with Bader's charges by critic2 (190 atoms): 174 s on 32 vCPUs (AMD EPYC)."]}